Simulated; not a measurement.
{"formula": "GeVTe6", "space_group": "C2/m", "property": "surface energy and band edges", "of": {"face": "(2 0 -1)", "termination": "Te, with Te at 0.41 Å and Te at 1.13 Å beneath it as cut"}, "method": {"name": "r²SCAN+rVV10 on a slab, with HSE06 for the band edges that are marked so", "program": "dft", "known_error": "Magnets with a gap are untested, and on ten faces of other crystals ionisation energies were on average 0.8 eV too low in r²SCAN and 0.4 eV off in HSE06, and up to 1.7 and 1.1 too low."}, "notes": ["The slab was started in the crystal's magnetic order, and no other was tried at the face.", "Layers, chains or molecules can stay where the learned potential left them, with forces under the limit, so the outer atoms' moves are unsure.", "The moments are sizes, for each element's outermost atoms, however deep those lie. Each is within a sphere whose radius is about 0.4 of its atom's shortest bond, so a change in that bond at the face changes the value by that alone.", "The cut breaks no bond between nearest neighbours.", "The slab's atoms weren't shaken in DFT, so any distortion that orders the orbitals at the face may have been missed. In our tests with a U on six faces whose ions have a choice of orbitals, shaking lowered two surface energies, by 12 and 23%.", "The slab is bare and stoichiometric. A learned potential (PET-OMat) chose its cut and starting positions, from which r²SCAN+rVV10 relaxed it, with its middle held. A reconstruction may have been missed.", "The values leave out spin–orbit coupling.", "The remaining notes are on the crystal's structure and ground state.", "r²SCAN+rVV10 can choose the wrong magnetic order, or give one to a crystal that really has none."], "caution": "The crystal's structure or ground state is in some doubt; see the notes after the results.", "values": {"surface_energy_J_per_m2": 0.19, "ionisation_energy_eV": 4.76, "electron_affinity_eV": 4.55, "ionisation_energy_hse06_eV": 4.8, "electron_affinity_hse06_eV": 4.41, "gap_at_face_eV": 0.22, "tensile_surface_stress_averaged_over_directions_N_per_m": 0.1, "outer_atoms_move_out_from_slab_middle_A": {"Te": 0.02}, "moment_within_spheres_of_topmost_atoms_μB": {"V": 1.41}, "their_moment_within_spheres_in_the_crystal_μB": {"V": 1.42}}, "structure": {"cell": {"a": 14.208, "b": 3.934, "c": 17.427, "beta": 105.24}, "sites": [["Ge", "4i", 0.221, 0, 0.4054], ["V", "4i", 0.2339, 0, 0.2602], ["Te", "4i", 0.0917, 0, 0.1165], ["Te", "4i", 0.1285, 0, 0.6526], ["Te", "4i", 0.1809, 0, 0.8159], ["Te", "4i", 0.3449, 0, 0.9828], ["Te", "4i", 0.3755, 0, 0.5379], ["Te", "4i", 0.4103, 0, 0.7457]], "relaxed_in": "r²SCAN+rVV10", "starting_structure": "a calculated one from the Open Quantum Materials Database", "slab": {"atoms": 48, "thickness_A": 21.1, "surface_cell": {"a": 3.93, "b": 17.12, "gamma": 83.4}}}, "ground_state": {"method": "r²SCAN+rVV10", "program": "dft", "energy_above_hull_meV_per_atom": 30, "magnetic_order": "antiferromagnetic"}, "notes_on_the_results": {"notes": ["The remaining notes are on the crystal's structure and ground state.", "In rougher runs, whose k-points may differ, another magnetic order lies only 2.2 meV per V above the one that is given, and has a gap in r²SCAN+rVV10 that is about 0.3 eV narrower.", "Calculated moments can open a gap as narrow as this crystal's in one that is really a metal, as r²SCAN's do in TaSe₂, though a real gap may also be wider."]}, "run_times": {"this_property": ["The learned potential PET-OMat, first guess at the structure, which DFT may not use (16 atoms): 10 s on 4 vCPUs (Intel Xeon).", "The learned potential PET-OMat, screening and relaxations of candidate slabs, 3 runs (at most 96 atoms): from 73 s (1 face) to 7.0 min (15 faces) on 16 vCPUs (AMD EPYC), summing to 9.9 min.", "r²SCAN+rVV10 relaxation in a fixed cell, 6 runs (12 k-points, spin-polarised, cell with vacuum): from 2.2 min (32 atoms, 7 steps) to 11 min (48 atoms, 8 steps) on 16 vCPUs (Intel Xeon), summing to 31 min.", "r²SCAN+rVV10 single point, 12 runs (spin-polarised): from 28 s (32 atoms, 5 k-points, cell with vacuum) to 5.7 min (48 atoms, 16 k-points, cell with vacuum) on 16 vCPUs, summing to 28 min.", "r²SCAN+rVV10 single point with band energies, 5 runs (spin-polarised): from 20 s (16 atoms, 24 k-points, bands at 1 k-point) to 9.7 min (48 atoms, 16 k-points, bands at 24 k-points, cell with vacuum) on 16 vCPUs (Intel Xeon), summing to 24 min.", "HSE06 single point with band energies (16 atoms, 24 k-points, bands at 9 k-points, spin-polarised): 4.6 min on 16 vCPUs (Intel Xeon).", "PBEsol+U single point, 5 runs (16 atoms, 12 k-points, spin-polarised): 19 to 34 s each on 4 vCPUs (AMD EPYC), summing to 2.0 min.", "PBEsol+U search for the lowest filling of the orbitals (16 atoms, 12 k-points, spin-polarised, light settings): 31 s on 4 vCPUs (AMD EPYC).", "HSE06 single point (16 atoms, 24 k-points, spin-polarised): 14 min on 16 vCPUs (AMD EPYC).", "HSE06 single point with band energies (16 atoms, 24 k-points, bands at 5 k-points, spin-polarised): 3.3 min on 16 vCPUs (AMD EPYC).", "HSE06 single point, 3 runs (32 atoms, 5 k-points, spin-polarised, cell with vacuum): 6.0 to 7.7 min each on 16 vCPUs (Intel Xeon), summing to 21 min.", "Together these used 36 vCPU-hours.", "These runs were for 3 cuts of its faces together."]}}